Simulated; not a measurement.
{"formula": "RhPd6Au", "space_group": "P4/mmm", "property": "orbital make-up of the electronic states", "method": {"name": "r²SCAN, with Löwdin's projections of the states", "program": "our DFT code", "known_error": "In our tests on 61 crystals, our DFT code and VASP agreed within 0.05 eV on a centre and 1 point on a share nine times in ten, but another choice of orbitals often changes a share by 10 to 60% of itself, and typically moves a centre by 0.1 eV, or by 0.3 for an early metal's d and 0.7 for a metal's p."}, "notes": ["Our DFT code projects the states on free atoms' orbitals, made orthogonal by Löwdin's method, and our own script averages over energy, so counts and shares are approximate.", "A shell's centre is the mean energy of the middle 80% of its filled states, over all its element's atoms, and its marks are the means around their 10% and 90% points. Its count includes its share of the bonds, so a formally empty shell has one too.", "Energies are from the Fermi level, and states are counted down to −12 eV. A shell may have gaps between its marks, so its centre is a mean and needn't be a level. Weight in a distant band can pull a mark far out, and the centre too.", "Densities of states are of both spins, and are converged to about 5%, except beside narrow peaks and in dips. Those at the Fermi level are averaged over about 0.1 eV, so beside a steep edge they take in its tail.", "The rest of the states lies in shells that aren't named, such as most elements' outer s, or in no orbital, as between the atoms. Most metals' empty p shells aren't projected on, so their neighbours' counts and shares take in part of that weight.", "These states are calculated without spin–orbit coupling, which would split Au 5d.", "The remaining notes are on the crystal's structure and ground state.", "The magnetic orders were compared without spin–orbit coupling, which is strong on Rh, and can change which is lowest.", "r²SCAN can give a metal moments that are too large, or that the real one lacks, and can choose the wrong order."], "values": {"filled_shells": {"Rh 4d": {"electrons_per_atom": 8.1, "centre_eV": -2.54, "lower_mark_eV": -4.8, "upper_mark_eV": -0.4}, "Pd 4d": {"electrons_per_atom": 9.3, "centre_eV": -2.59, "lower_mark_eV": -4.9, "upper_mark_eV": -0.6}, "Au 5d": {"electrons_per_atom": 9.7, "centre_eV": -4.07, "lower_mark_eV": -5.4, "upper_mark_eV": -1.4}}, "states_at_the_fermi_level_per_eV_per_atom": 1.04, "mean_states_per_eV_per_atom_in_ranges_from_the_fermi_level": {"−1.5 to 0 eV": 1.66, "−0.3 to 0 eV": 1.18, "0 to 0.3 eV": 0.9, "0 to 1.5 eV": 0.5}, "shares_at_the_fermi_level_percent": {"Pd 4d": 72, "Rh 4d": 17, "Au 5d": 4, "the rest": 7}, "states_at_the_fermi_level_per_eV_per_atom_of_its_element": {"Rh 4d": 1.4, "Pd 4d": 1.0, "Au 5d": 0.32}}, "structure": {"cell": {"a": 3.925, "c": 7.886}, "sites": [["Rh", "1a", 0, 0, 0], ["Pd", "1c", 0.5, 0.5, 0], ["Pd", "1d", 0.5, 0.5, 0.5], ["Pd", "4i", 0, 0.5, 0.2424], ["Au", "1b", 0, 0, 0.5]], "relaxed_in": "r²SCAN", "starting_structure": "a calculated one from the Alexandria database"}, "ground_state": {"method": "r²SCAN", "program": "our DFT code", "energy_above_hull_meV_per_atom": 29, "magnetic_order": "ferromagnetic"}, "notes_on_the_results": {"notes": ["Within 1.5 eV of the Fermi level the density of states, per eV and atom and averaged over about 0.1 eV, is highest (2.09) at −0.50 eV. Within 1.5 eV of the Fermi level it is lowest (0.25) at +1.20 eV."]}, "run_times": {"this_property": ["Our DFT code, r²SCAN single point with density of states (8 atoms, 405 k-points, 2,601-point k-mesh for the density of states, spin-polarised): 30 s on 16 vCPUs (AMD EPYC)."]}}